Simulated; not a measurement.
{"formula": "Hf3TiN2", "space_group": "Amm2", "property": "relaxed structure and formation energy", "method": {"name": "r²SCAN", "program": "dft", "known_error": "On compounds other than oxides and halides in our tests, it missed measured formation enthalpies by 0.06 eV per atom and volumes by 1.6% on average. Its competing phases and elements may have used one too. Put on one zero, their energies agreed within 0.13 meV per atom in nine of ten, but about one magnetic run in fifty ended in another state."}, "notes": ["A learned potential took the relaxation's first steps, and DFT finished it. No distortion of lower symmetry was looked for, except any that an order of spins or orbitals brings, so the crystal may be unstable against one.", "The values with spin–orbit coupling rest on a further run, with no atom moved. All the others leave it out.", "The hull is built from a list of measured and predicted phases of these elements, in the same method. Most of those were relaxed by a learned potential and then loosely by DFT, which in a few left the potential's cell as it was.", "In our tests the cohesive energies of 22 transition metals missed by 0.4 eV per atom on average, and a compound carries its elements' errors in proportion.", "The states at the Fermi level are averaged over about 0.1 eV.", "A label such as Hf1 counts that element's sites, in the structure's order.", "The formation energy is relative to hcp Hf, ω-Ti (lower in r²SCAN than its usual form) and N₂ molecules.", "Our list of phases has no other structure of this formula, so none was compared."], "caution": "Some of these results are doubtful; see the notes after them.", "values": {"formation_energy_eV_per_atom": -1.354, "energy_above_hull_meV_per_atom": 35, "cohesive_energy_eV_per_atom": 6.91, "band_gap_eV": 0.0, "states_at_fermi_level_per_eV_per_atom": 0.42, "unenhanced_sommerfeld_coefficient_mJ_per_K2_per_mol_of_atoms": 0.99, "density_g_per_cm3": 11.59, "volume_Å3_per_atom": 14.6, "magnetic_order": "none", "formation_energy_with_spin_orbit_eV_per_atom": -1.354, "band_gap_with_spin_orbit_eV": 0.0, "states_at_fermi_level_with_spin_orbit_per_eV_per_atom": 0.42, "dimensions_of_bonding": 3, "is_polar": true, "nearest_neighbours_Å": {"Ti–N": 2.1, "Hf–N": 2.21}, "neighbours": {"Hf1": "3 N (1 at 2.22 and 2 at 2.24 Å), 1 Ti at 2.93 Å and 10 Hf (4 at 3.10, 4 at 3.11 and 2 at 3.20 Å)", "Hf2": "3 N (1 at 2.21 and 2 at 2.23 Å), 4 Ti (2 at 3.09 and 2 at 3.12 Å) and 9 Hf (7 at 3.10 to 3.20 and 2 at 3.69 Å)", "Ti": "3 N (2 at 2.10 and 1 at 2.12 Å), 9 Hf (1 at 2.93, 4 at 3.09 and 4 at 3.12 Å) and 2 Ti at 3.20 Å", "N1": "1 Ti at 2.12 Å and 5 Hf (1 at 2.22 and 4 at 2.23 Å) [NTiHf₅ octahedron]", "N2": "2 Ti at 2.10 Å and 4 Hf (2 at 2.21 and 2 at 2.24 Å) [NTi₂Hf₄ octahedron, angles 85 to 99°]"}, "lowest_mixture_of_other_formulas": [{"formula": "Hf3N", "space_group": "P6_322", "share_of_atoms": 0.444, "formation_energy_eV_per_atom": -1.051, "structure_is_from": "Alexandria"}, {"formula": "HfTi2N2", "space_group": "Immm", "share_of_atoms": 0.417, "formation_energy_eV_per_atom": -1.675, "structure_is_from": "Alexandria"}, {"formula": "Hf3N2", "space_group": "R-3m", "share_of_atoms": 0.139, "formation_energy_eV_per_atom": -1.608, "structure_is_from": "the Materials Project"}], "energy_above_that_mixture_meV_per_atom": 35}, "structure": {"cell": {"a": 3.198, "b": 7.536, "c": 7.269}, "sites": [["Hf", "2a", 0, 0, 0], ["Hf", "4e", 0.5, 0.2068, 0.298], ["Ti", "2a", 0, 0, 0.5968], ["N", "2a", 0, 0, 0.3058], ["N", "2b", 0.5, 0, 0.7848]], "relaxed_in": "r²SCAN", "before_relaxation": {"source": "a calculated one from the Open Quantum Materials Database", "space_group": "Amm2", "cell": {"a": 3.202, "b": 7.529, "c": 7.285}, "sites": [["Hf", "2a", 0, 0, 0], ["Hf", "4e", 0.5, 0.2067, 0.2988], ["Ti", "2a", 0, 0, 0.5964], ["N", "2a", 0, 0, 0.3049], ["N", "2b", 0.5, 0, 0.7867]]}}, "notes_on_the_results": {"notes": ["In a separate calculation of its elastic constants at 0 K, a strain lowered the structure's energy, so it came out mechanically unstable. These values are for it undistorted.", "The relaxed crystal is itself among the listed phases, one from OQMD.", "No lower state came from starting with parallel or opposed spins."]}, "run_times": {"relaxation_and_ground_state": ["The learned potential PET-MAD, first guess at the structure, which DFT may not use (6 atoms): 13 s on 4 vCPUs (Intel Xeon).", "r²SCAN single point, 11 runs: from 9 s (6 atoms, 350 k-points, light settings) to 42 s (12 atoms, 192 k-points, spin-polarised, light settings) on 4 vCPUs (AMD EPYC), summing to 4.0 min.", "r²SCAN single point (12 atoms, 192 k-points, spin-polarised, light settings): 31 s on 16 vCPUs (Intel Xeon).", "r²SCAN relaxation (6 atoms, 400 k-points, 5 steps): 22 s on 4 vCPUs (AMD EPYC).", "r²SCAN single point with band energies (6 atoms, 512 k-points, bands at 397 k-points): 12 s on 16 vCPUs (Intel Xeon).", "r²SCAN single point with density of states (6 atoms, 216 k-points, 1,728-point k-mesh for the density of states): 20 s on 4 vCPUs (AMD EPYC).", "r²SCAN+SOC single point with density of states (6 atoms, 216 k-points, 1,728-point k-mesh for the density of states): 24 s on 16 vCPUs (AMD EPYC).", "Together these used 38 vCPU-minutes."]}}